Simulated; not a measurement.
{"step": "AlF3* → AlF2* + F*", "face": "NiAl(110)", "about": "Part of a network of reactions for the thermal atomic layer deposition of NiAl on itself. The slab was cut from the crystal at rev-vdW-DF2's lattice (a = 2.881 Å), and is 6.2 Å thick, with its lowest 50% of atoms held and Al and Ni outermost. In rev-vdW-DF2 it had the lowest surface energy of 8 endings of 5 low-index faces that aren't polar, each in its smallest cell, at chemical potentials midway between those of the film's equilibria with its two neighbouring solids. In rev-vdW-DF2's tests of this slab with Cl, CO and an adatom, a finer k-mesh than the energies' moved an energy of adsorption by up to 0.02 eV (1.2%), a wider cell (where the site was the same) by 0.01 eV (1.1%), and more held layers by 0.04 eV (2.9%), where the percentages are of those energies' mean size.", "method": "Plane-wave PAW DFT in our DFT code. rev-vdW-DF2 made the structures and vibrations, from starts that learned potentials proposed, and r²SCAN+rVV10, optB88-vdW and RPBE are single points on those structures. optB88-vdW is close kin to rev-vdW-DF2, so their agreement shows little, and RPBE has no dispersion, so it binds large fragments too weakly. A star marks what is adsorbed. Each fragment is alone in its cell on a clean face, where a film that grows is crowded and rough. Energies are electronic, with no zero-point energy unless they say so. The slab is Al32Ni32, with its lowest 32 atoms held, in a cell of 0.94 nm² by 22.5 Å, with a dipole correction. Its k-mesh is 2×2 shifted for structures and 3×3 for energies, which are extrapolated from a Gaussian smearing of 0.2 eV. Each energy had a search for lower electronic states. rev-vdW-DF2's also tested for a magnet, and the other methods have spin only where it found one. Wavenumbers are with the slab held still, so by the reduced mass the stretch of a bond to one of its atoms is too low, by up to about half where that atom is much the lighter. Reactants and products are each at their lowest found, and apart, from runs that aren't among those timed here. Free molecules and solids were relaxed in rev-vdW-DF2 too, in cells and meshes of their own, and each method has one cutoff for them and the slab. Atoms count as bonded within 1.22 times the sum of their covalent radii plus 0.1 Å, and hollows of different stacking aren't told apart.", "search": "The learned potential PET-MAD began 18 scans and 40 guesses with the bonds half made, and refined the lowest, which it also tried at 24 other places. Another learned potential climbed from 32 copies of the lowest tops. DFT tried 4 of the lowest paths, and a lower one may exist. Moves between sites and conformers are taken to be faster than the step. One calculator jumped between all these structures, which is the likely cause of any warning on its trajectory's energy.", "known_errors": ["Against 15 barriers of small molecules on Ru, Rh, Ir and NiAl, derived from measurements (three are those of functionals that match molecular beams, one of them RPBE), the mean absolute error was 0.41 eV (46% of the mean size) in rev-vdW-DF2, 0.50 (55%) in r²SCAN+rVV10, 0.35 (39%) in optB88-vdW and 0.16 (18%) in RPBE. On average rev-vdW-DF2 put the 7 from the gas 0.56 eV (77%) too low, the 5 splittings on the surface 0.29 eV (31%) too low and the 3 recombinations 0.28 eV (22%) too high. In rev-vdW-DF2, 29 differences between them of over 0.2 eV (0.87 on average) were 58% off, and 86% had the right sign. So rev-vdW-DF2 missed our pass mark (0.2 eV and 25%, with differences under 50% off and 85% right in sign). RPBE met it. Trends between faces are barely tested. No measured case had a halogen, a precursor or a large ligand, or was on Mo or a silicide.", "In all 26 whole reactions that were checked against tabulated enthalpies (of metal halides, carbonyls and RuO₄), all four methods put the way from the gaseous precursor to the film too far uphill, by a mean 1.6 to 1.9 eV a molecule (47% to 57% of the mean size). Their spread doesn't show this error, and how it's shared among the steps is unknown.", "A random 162 steps were searched again on PET-MAD alone, about three times as hard and from another seed. In rev-vdW-DF2 its top was over 0.1 eV lower (about 14% of a typical barrier) in 24, and that much higher in 11. Only 10 of the lower ones were converged saddles that lead to the products, and those were at most 0.5 eV lower.", "As a test of the program alone, VASP made r²SCAN+rVV10 single points on the same structures for 1099 steps of smaller fragments without spin. Its barriers differed from our DFT code's by a mean 0.004 eV (0.6% of their mean size), and by at most 0.03."], "outcome": "In DFT a rough band between a minimum of the reactants and one of the products showed no saddle above both, so the top is the highest minimum on it.", "top_above_the_reactants_eV": {"rev-vdW-DF2": 0.69, "r²SCAN+rVV10": 0.76, "optB88-vdW": 0.69, "RPBE": 0.65, "range": "0.11 eV, 16% of their mean size (0.07 eV without RPBE)"}, "top_above_the_free_molecule_eV": {"rev-vdW-DF2": -1.21, "r²SCAN+rVV10": -1.44, "optB88-vdW": -1.26, "RPBE": -0.56, "range": "0.88 eV, 79% of their mean size (0.23 eV without RPBE)", "signs": "agree"}, "reaction_energy_eV": {"rev-vdW-DF2": 0.7, "r²SCAN+rVV10": 0.81, "optB88-vdW": 0.72, "RPBE": 0.62, "range": "0.19 eV, 27% of their mean size (0.11 eV without RPBE)", "signs": "agree"}, "rates": {"about": "By transition-state theory, at kT/h over the highest in free energy of the top and the two sides, with no tunnelling, diffusion or count of equivalent paths. Where two fragments meet, a constant is per site, and is to be multiplied by both coverages. The adsorbate's atoms vibrate harmonically on a rigid slab, with imaginary modes and those under 50 cm⁻¹ raised to that, which understates the entropy of what is loosely bound.", "°C": [200, 300, 400], "forward": {"rev-vdW-DF2_zero_point_change_to_the_top_eV": -0.02, "rev-vdW-DF2_prefactor_over_the_top_at_300_°C_per_s": "1.1e+14", "log10_rate_constant_per_s": {"rev-vdW-DF2": [6.7, 8.1, 9.0], "r²SCAN+rVV10": [5.6, 7.2, 8.3], "optB88-vdW": [6.5, 8.0, 9.0], "RPBE": [7.2, 8.5, 9.4], "range": [1.6, 1.3, 1.1], "range_without_RPBE": [1.1, 0.9, 0.7]}}, "backward": {"rev-vdW-DF2_zero_point_change_to_the_top_eV": 0.0, "rev-vdW-DF2_prefactor_over_the_top_at_300_°C_per_s": "1.2e+13", "log10_rate_constant_per_s": {"rev-vdW-DF2": [13.0, 13.1, 13.1], "r²SCAN+rVV10": [13.0, 13.1, 13.1], "optB88-vdW": [13.0, 13.1, 13.1], "RPBE": [12.6, 12.8, 12.9], "range": [0.4, 0.3, 0.2], "range_without_RPBE": [0.0, 0.0, 0.0]}}, "from_the_gas": {"about": "Of an ideal gas that is trapped at every collision, and then either leaves or takes this step, on 15 sites a nm².", "collisions_per_site_and_s_at_10_Pa": [8800.0, 8000.0, 7400.0], "log10_chance_per_collision": {"rev-vdW-DF2": [0.0, 0.0, 0.0], "r²SCAN+rVV10": [0.0, 0.0, 0.0], "optB88-vdW": [0.0, 0.0, 0.0], "RPBE": [0.0, 0.0, 0.0], "range": [0.0, 0.0, 0.0], "range_without_RPBE": [0.0, 0.0, 0.0]}}}, "in_rev-vdW-DF2": {"apart": {"AlF3*": "Al to 2 Al and 1 Ni; F to 1 Al (×2)", "AlF2*": "Al to 2 Al and 2 Ni; F to 1 Al", "F*": "F to 1 Al"}, "along_the_path": {"before": {"eV_against_the_top_on_the_structures_mesh": -0.69, "parting_Al1–F4_Å": 1.81, "bonded": "Al to 2 Al and 1 Ni; F to 1 Al (×2)"}, "top": {"eV_against_the_top_on_the_structures_mesh": 0.0, "parting_Al1–F4_Å": 3.23, "bonded": "Al to 2 Al and 2 Ni; F to 1 Al (×2)"}, "after": {"eV_against_the_top_on_the_structures_mesh": 0.0, "parting_Al1–F4_Å": 3.23, "bonded": "Al to 2 Al and 2 Ni; F to 1 Al (×2)"}}, "at_the_top": {"bonds_to_the_slab_Å": {"Al1–Ni(s)": [2.38, 2.53], "Al1–Al(s)": [2.73, 2.91], "F2–Al(s)": [1.92], "F4–Al(s)": [1.7]}, "own_bonds_Å": {"Al1–F2": 1.79, "Al1–F3": 1.65}, "bader_charge_e": -0.67, "bader_charges_e": {"Al1": 2.02, "F2": -0.94, "F3": -0.87, "F4": -0.88}, "work_function_eV": {"clean": 4.89, "with_it": 5.78}, "d_band_centre_of_the_bonded_atoms_when_clean_eV": -1.53, "largest_move_of_a_slab_atom_Å": 0.24, "wavenumbers_cm-1": "42 77 90 92 122 161 170 224 327 536 550 834", "structure_Å": "Al1 0.00 0.00 1.85; F2 1.57 -0.85 2.00; F3 -0.59 0.47 3.32; F4 -0.08 -3.23 1.94; Al(s) -1.72 1.40 -0.04; Al(s) 1.81 -1.06 0.11; Ni(s) -0.81 -0.88 -0.21; Ni(s) 0.79 1.32 -0.16; Al(s) -0.01 -3.34 0.24"}}, "notes": ["Another path has a saddle in rev-vdW-DF2, at +0.10 eV from this top.", "No barrier was sought between the gas and its adsorbed state.", "In r²SCAN+rVV10 the top lies below the reactants or the products, so the barrier is only the rise to the higher of those."], "run_times": ["a search for a fragment's poses with the learned potential PET-MAD (68 atoms): 351 s on 16 vCPUs (AMD EPYC).", "a search for a step's saddles with the learned potential PET-MAD (68 atoms): 920 s on 16 vCPUs (AMD EPYC).", "rev-vdW-DF2 search for a saddle and its ends in our DFT code, with the learned potential PET-MAD choosing the steps, 2 runs (68 atoms): 168 to 743 s each on 16 vCPUs (AMD EPYC).", "rev-vdW-DF2 relaxation of a slab in our DFT code (64 atoms): 23 s on 16 vCPUs (AMD EPYC).", "rev-vdW-DF2 single point on a slab in our DFT code, with a search for lower electronic states, 3 runs (64 to 68 atoms): 11 to 229 s each on 16 vCPUs (AMD EPYC).", "r²SCAN+rVV10 single point on a slab in our DFT code, with a search for lower electronic states, 2 runs (64 to 68 atoms): 71 to 102 s each on 16 vCPUs (AMD EPYC).", "optB88-vdW single point on a slab in our DFT code, with a search for lower electronic states, 2 runs (64 to 68 atoms): 18 to 45 s each on 16 vCPUs (AMD EPYC).", "RPBE single point on a slab in our DFT code, with a search for lower electronic states, 2 runs (64 to 68 atoms): 17 to 32 s each on 16 vCPUs (AMD EPYC).", "searches for saddles and their ends with a learned potential, and not DFT (68 atoms): 19 s on one shared H100.", "rev-vdW-DF2 force constants of an adsorbate by finite differences in our DFT code (68 atoms): 253 s on 16 vCPUs (AMD EPYC)."]}